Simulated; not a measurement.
{"formula": "Cu3SbS4", "space_group": "Pmn2_1", "property": "surface energy and work function", "of": {"face": "(0 1 0)", "termination": "Cu2S2, with S at 1.03 Å beneath it as cut"}, "method": {"name": "r²SCAN on a slab", "program": "dft", "known_error": "In our r²SCAN tests, work functions were 0.2 eV too low on average and up to 0.7 (37 faces of 16 crystals), and five elements' mean surface energies within 21% of measurement; compounds' are untested."}, "notes": ["The surface stress is rough: in our test on one face of a metal, it went from 0.8 to 1.9 N/m with the mesh and the thickness.", "The cut breaks 8.5 Cu–S (2.30 Å) bonds per nm², for the two new faces together.", "The slab is bare and stoichiometric. A learned potential (PET-OMat) chose its cut and starting positions, from which r²SCAN relaxed it. A reconstruction may have been missed, and no other thickness was tried.", "The values leave out spin–orbit coupling.", "The remaining notes are on the crystal's structure and ground state.", "A real form can lie above another if it is made at high pressure or temperature. DFT can also misrank two forms, as r²SCAN puts rutile above anatase, and hcp Co above bcc.", "r²SCAN puts Cu's and Ag's filled d levels too high, so such a compound's gap is typically 0.6 to 1.1 eV too narrow, and can close."], "caution": "Some of these results are doubtful; see the notes after them.", "values": {"surface_energy_J_per_m2": 0.26, "work_function_eV": 4.94, "tensile_surface_stress_averaged_over_directions_N_per_m": -0.2, "outer_atoms_move_out_from_slab_middle_A": {"Cu": -0.56, "S": 0.03}}, "structure": {"cell": {"a": 7.551, "b": 6.544, "c": 6.266}, "sites": [["Cu", "2a", 0, 0.1664, 0], ["Cu", "4b", 0.2514, 0.3316, 0.499], ["Sb", "2a", 0, 0.8333, 0.5026], ["S", "2a", 0, 0.1802, 0.6356], ["S", "2a", 0, 0.8324, 0.1145], ["S", "4b", 0.2388, 0.3428, 0.1352]], "relaxed_in": "r²SCAN", "starting_structure": "a calculated one from the Materials Project", "slab": {"atoms": 32, "thickness_A": 13.1, "surface_cell": {"a": 6.27, "b": 7.55, "gamma": 90.0}}}, "ground_state": {"method": "r²SCAN", "program": "dft", "energy_above_hull_meV_per_atom": 21, "magnetic_order": "none"}, "notes_on_the_results": {"notes": ["The atoms of so soft a crystal can stay where the learned potential left them, with forces under the limit, so the outer atoms' moves are unsure.", "Another cut of this face gives 0.3 J/m².", "The remaining notes are on the crystal's structure and ground state.", "Another structure of this formula, a measured one (COD 9011133) in space group I-42m, lies 7 meV per atom below the crystal."]}, "run_times": {"this_property": ["The learned potential PET-OMat, first guess at the structure, which DFT may not use (16 atoms): 10 s on 4 vCPUs (AMD EPYC).", "The learned potential PET-OMat, screening and relaxations of candidate slabs, 3 runs (at most 112 atoms): from 70 s (1 face) to 4.2 min (13 faces) on 16 vCPUs (AMD EPYC), summing to 6.6 min.", "r²SCAN relaxation in a fixed cell, 4 runs (cell with vacuum): from 50 s (32 atoms, 30 k-points, 4 steps) to 94 s (32 atoms, 36 k-points, 5 steps) on 16 vCPUs (AMD EPYC), summing to 4.8 min.", "r²SCAN single point, 7 runs: from 31 s (16 atoms, 9×9×9 k-mesh) to 2.1 min (32 atoms, 81 k-points, cell with vacuum) on 16 vCPUs (AMD EPYC), summing to 8.8 min.", "r²SCAN single point with band energies (48 atoms, 54 k-points, bands at 14 k-points, cell with vacuum): 2.0 min on 16 vCPUs (AMD EPYC).", "Together these used 5.9 vCPU-hours.", "These runs were for 4 cuts of its faces together."]}}